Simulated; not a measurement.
{"material": "amorphous Sc₀.₉Ti₀.₁O₁.₅₅ on 4H-SiC", "family": "amorphous insulators on GaN and silicon carbide", "design": {"channel": "4H-SiC", "host": "Sc", "guest": "Ti", "share": 0.1, "nitrogen": 0}, "what": "one cell of amorphous Sc₀.₉Ti₀.₁O₁.₅₅", "formula": "Sc38Ti4O65", "method": "Quenched from the melt with the learned potential PET-MAD, which also gave the vibrations, and relaxed with its cell in r²SCAN (our DFT code). The gap with vibrations is from one snapshot, so its difference from the gap at rest is noisy. A gap is at Γ. It passes over one filled level for every 20 anions, and up to as many empty ones that are spread over fewer than ten atoms. Our DFT code is version 0.2.0, and VASP is version 6.6.1, in our patched build r10. PET-MAD gives forces in two ways, as the gradient of its energy and by a quicker direct prediction, which needn't agree with it. This cell was quenched with the gradient, and the glasses in the method's own check against measurements with the direct forces. The optical permittivity is from r²SCAN in VASP.", "check_against_measurements": {"summary": "Barriers for holes were compared with 18 photoemission values from three groups, mostly of simple oxides on GaN. A change of insulator within one group's values was 0.63 eV off, against 1.03 eV for predicting no change, but among the metal oxides alone it was hardly better than predicting no change. Barriers for electrons failed the same check (1.6 eV off, no better than no change), and oxynitrides, the interface's own dipole and the other properties are unchecked.", "properties": {"barrier for holes": {"bar": "missed, with an error in a change of 0.63 eV, where 0.5 was allowed and predicting no change gives 1.03", "least_change_taken_as_resolved": "0.65 eV"}}, "failed": {"barrier for electrons": "an error in a change of 1.63 eV, against a bar of 0.50 and 1.60 for predicting no change"}}, "known_limit": "Against 12 measured cases on GaN and SiC, ten of this method's conduction edges were within about 0.8 eV, as often high as low. MgO's was about 3 eV too low, and that of an oxide of Al and Ti 1.5 eV too high. So a change in the barrier for electrons between insulators was no better than predicting none.", "caveats": ["By our own rule, a cell is partly crystallised if its cations' strongest Bragg peak is over half a perfect crystal's. Glassy ones have 0.15 to 0.4 of it, and some lie between.", "The hybrid's gaps of these glasses can miss those of real films by about 2 eV either way. Silica's is 9.9 eV against a measured 8.9 (Afanas'ev and Stesmans, 2000), and MgO's barriers on GaN are 2.3 eV for holes and 0.1 for electrons, against a measured 1.2 and 2.8 (Supardan and colleagues, 2019)."], "quench_ps": 13.8, "partly_crystallised": false, "density_g_cm3": 3.728, "optical_permittivity_zz": 4.291, "gap_ev": {"r2scan": 4.015, "hse06": 5.287, "dielectric_dependent_pbe0": 5.889, "dielectric_dependent_pbe0_with_vibrations": 5.351}, "cations": {"Sc": {"anions_around": 5.974, "median_bond_angstrom": 2.118}, "Ti": {"anions_around": 5.25, "median_bond_angstrom": 1.904}}, "largest_force_left_ev_angstrom": 0.06, "structure_from_learned_potential": {"lattice_angstrom": [[10.981, 0.0, 0.0], [0.0, 10.981, 0.0], [0.0, 0.0, 10.981]], "sites_fractional": [["Sc", 0.5297, 0.0696, 0.8365], ["O", 0.9173, 0.3426, 0.8773], ["O", 0.3165, 0.7577, 0.6023], ["Sc", 0.9326, 0.9826, 0.0783], ["Ti", 0.804, 0.6538, 0.8878], ["O", 0.8191, 0.8356, 0.0768], ["O", 0.398, 0.6956, 0.953], ["Sc", 0.3335, 0.0837, 0.5549], ["O", 0.0647, 0.093, 0.1657], ["O", 0.7501, 0.338, 0.5893], ["O", 0.5254, 0.5265, 0.0761], ["O", 0.5413, 0.0876, 0.2099], ["O", 0.0917, 0.4475, 0.3958], ["O", 0.2916, 0.0822, 0.2183], ["Sc", 0.6461, 0.8666, 0.0267], ["Sc", 0.6182, 0.7221, 0.3526], ["Sc", 0.6882, 0.4806, 0.1544], ["O", 0.5625, 0.3466, 0.2633], ["Sc", 0.1472, 0.8663, 0.5777], ["Sc", 0.8411, 0.9471, 0.4767], ["O", 0.4534, 0.9153, 0.7451], ["Sc", 0.6509, 0.4864, 0.6286], ["Sc", 0.197, 0.175, 0.068], ["Sc", 0.3298, 0.8547, 0.8837], ["O", 0.2586, 0.572, 0.1342], ["O", 0.2956, 0.8239, 0.209], ["O", 0.6146, 0.5936, 0.4857], ["Sc", 0.2142, 0.3733, 0.5114], ["O", 0.9972, 0.6215, 0.2292], ["O", 0.318, 0.3028, 0.1316], ["O", 0.7076, 0.0813, 0.4716], ["O", 0.2639, 0.3965, 0.6912], ["Sc", 0.4044, 0.216, 0.2918], ["Sc", 0.0235, 0.6237, 0.4191], ["O", 0.0715, 0.333, 0.1395], ["Sc", 0.9492, 0.4483, 0.0228], ["O", 0.1305, 0.4559, 0.9444], ["O", 0.5111, 0.8445, 0.4579], ["O", 0.1718, 0.0579, 0.6636], ["Sc", 0.8552, 0.7048, 0.6146], ["Sc", 0.535, 0.5777, 0.8915], ["O", 0.2295, 0.0021, 0.965], ["Sc", 0.5891, 0.9967, 0.3705], ["Sc", 0.6169, 0.2038, 0.5782], ["Sc", 0.4771, 0.4713, 0.4107], ["Sc", 0.8161, 0.9667, 0.771], ["O", 0.7241, 0.8531, 0.6226], ["Sc", 0.409, 0.9613, 0.146], ["O", 0.0257, 0.8667, 0.1961], ["O", 0.1687, 0.7312, 0.9809], ["Sc", 0.9095, 0.3707, 0.5097], ["Sc", 0.8636, 0.7602, 0.2413], ["Sc", 0.4258, 0.6741, 0.1412], ["O", 0.9613, 0.6144, 0.933], ["Sc", 0.0455, 0.1335, 0.5425], ["O", 0.5092, 0.3742, 0.5694], ["O", 0.8899, 0.5457, 0.5262], ["O", 0.5368, 0.8219, 0.1802], ["O", 0.7638, 0.5899, 0.7403], ["O", 0.6483, 0.7219, 0.9201], ["O", 0.5928, 0.4146, 0.8018], ["O", 0.2129, 0.6175, 0.7825], ["O", 0.3189, 0.5465, 0.5046], ["O", 0.7275, 0.6327, 0.238], ["O", 0.1453, 0.1997, 0.8815], ["O", 0.8914, 0.764, 0.4348], ["O", 0.4735, 0.1313, 0.441], ["O", 0.1704, 0.8708, 0.7771], ["O", 0.0409, 0.7221, 0.6256], ["Sc", 0.4235, 0.327, 0.7527], ["O", 0.4507, 0.6342, 0.3169], ["O", 0.881, 0.7889, 0.7983], ["Sc", 0.5395, 0.8029, 0.6367], ["Ti", 0.2478, 0.5708, 0.9484], ["O", 0.9132, 0.0306, 0.6325], ["O", 0.4333, 0.217, 0.9054], ["O", 0.8214, 0.3544, 0.1846], ["Ti", 0.3279, 0.6015, 0.6591], ["O", 0.6815, 0.1638, 0.7547], ["O", 0.49, 0.6251, 0.7077], ["O", 0.6419, 0.2856, 0.0199], ["O", 0.9707, 0.0073, 0.8939], ["O", 0.0427, 0.3129, 0.6203], ["O", 0.2178, 0.1939, 0.4711], ["O", 0.3781, 0.4624, 0.9007], ["Sc", 0.1369, 0.724, 0.1651], ["Sc", 0.1536, 0.967, 0.2987], ["O", 0.0361, 0.9758, 0.4411], ["O", 0.4534, 0.1587, 0.6778], ["Ti", 0.1258, 0.0344, 0.8349], ["O", 0.9423, 0.2193, 0.409], ["Sc", 0.46, 0.3468, 0.0281], ["O", 0.8239, 0.1041, 0.1606], ["Sc", 0.0616, 0.7284, 0.8197], ["Sc", 0.0934, 0.3467, 0.7961], ["Sc", 0.7339, 0.3074, 0.8581], ["Sc", 0.1968, 0.4263, 0.2316], ["O", 0.7658, 0.5124, 0.9891], ["O", 0.3273, 0.3733, 0.3551], ["O", 0.2757, 0.9389, 0.4513], ["O", 0.4661, 0.9486, 0.9791], ["Sc", 0.3353, 0.759, 0.4105], ["O", 0.6916, 0.9877, 0.9028], ["O", 0.1581, 0.7416, 0.3865], ["Sc", 0.6804, 0.2131, 0.1765], ["Sc", 0.9498, 0.2266, 0.2312], ["O", 0.7286, 0.8806, 0.3295]]}, "structure_after_r2scan": {"lattice_angstrom": [[11.094, 0.135, 0.131], [0.135, 11.056, -0.192], [0.131, -0.192, 10.682]], "sites_fractional": [["Sc", 0.5404, 0.0798, 0.8317], ["O", 0.9177, 0.3348, 0.8907], ["O", 0.2998, 0.7384, 0.5653], ["Sc", 0.9261, 0.9677, 0.078], ["Ti", 0.8026, 0.6766, 0.9097], ["O", 0.8245, 0.806, 0.0575], ["O", 0.3789, 0.7002, 0.9628], ["Sc", 0.3473, 0.0806, 0.5643], ["O", 0.0507, 0.0827, 0.1638], ["O", 0.7831, 0.3372, 0.6334], ["O", 0.5294, 0.5321, 0.0702], ["O", 0.5307, 0.0835, 0.1835], ["O", 0.0913, 0.4565, 0.4266], ["O", 0.2783, 0.0853, 0.2128], ["Sc", 0.6457, 0.8811, 0.0481], ["Sc", 0.6181, 0.7262, 0.3588], ["Sc", 0.6849, 0.4719, 0.1516], ["O", 0.5323, 0.34, 0.2299], ["Sc", 0.1464, 0.8634, 0.5715], ["Sc", 0.8422, 0.9538, 0.4735], ["O", 0.4468, 0.9489, 0.7145], ["Sc", 0.6855, 0.4959, 0.6119], ["Sc", 0.1796, 0.1835, 0.0799], ["Sc", 0.3612, 0.8506, 0.8534], ["O", 0.2637, 0.5699, 0.1425], ["O", 0.2796, 0.8337, 0.2043], ["O", 0.6388, 0.6652, 0.5336], ["Sc", 0.2165, 0.3601, 0.5338], ["O", 0.9998, 0.6039, 0.228], ["O", 0.302, 0.3078, 0.1316], ["O", 0.7097, 0.0839, 0.4494], ["O", 0.2557, 0.3253, 0.7134], ["Sc", 0.3912, 0.2109, 0.2853], ["Sc", 0.0198, 0.6319, 0.4363], ["O", 0.0585, 0.3269, 0.1573], ["Sc", 0.953, 0.4595, 0.0216], ["O", 0.1346, 0.4467, 0.9567], ["O", 0.5092, 0.8624, 0.4522], ["O", 0.1702, 0.0451, 0.6692], ["Sc", 0.8312, 0.7162, 0.622], ["Sc", 0.5428, 0.5879, 0.8799], ["O", 0.2522, 0.9831, 0.9658], ["Sc", 0.5859, 0.9986, 0.3467], ["Sc", 0.6458, 0.2135, 0.571], ["Sc", 0.4708, 0.4573, 0.3952], ["Sc", 0.8192, 0.9822, 0.7776], ["O", 0.7297, 0.8824, 0.629], ["Sc", 0.3871, 0.9625, 0.1182], ["O", 0.0129, 0.857, 0.1992], ["O", 0.1395, 0.705, 0.9855], ["Sc", 0.9266, 0.3759, 0.5172], ["Sc", 0.8593, 0.7415, 0.2374], ["Sc", 0.4284, 0.6728, 0.1379], ["O", 0.9541, 0.5953, 0.8897], ["Sc", 0.0496, 0.1314, 0.5484], ["O", 0.5963, 0.3806, 0.4939], ["O", 0.8637, 0.5466, 0.537], ["O", 0.5145, 0.8321, 0.1892], ["O", 0.7298, 0.6174, 0.7607], ["O", 0.6338, 0.7272, 0.9528], ["O", 0.5928, 0.4269, 0.7707], ["O", 0.2075, 0.597, 0.7717], ["O", 0.3749, 0.4825, 0.5751], ["O", 0.725, 0.6172, 0.2561], ["O", 0.1369, 0.1783, 0.8981], ["O", 0.882, 0.7656, 0.4337], ["O", 0.4647, 0.1231, 0.4249], ["O", 0.1864, 0.8501, 0.7723], ["O", 0.031, 0.7228, 0.6157], ["Sc", 0.4245, 0.3327, 0.7589], ["O", 0.4558, 0.6316, 0.3301], ["O", 0.8762, 0.794, 0.8001], ["Sc", 0.5582, 0.8186, 0.6247], ["Ti", 0.2419, 0.5701, 0.9516], ["O", 0.9113, 0.0408, 0.6314], ["O", 0.4433, 0.2221, 0.9073], ["O", 0.7944, 0.3348, 0.2025], ["Ti", 0.334, 0.6189, 0.6645], ["O", 0.6973, 0.1528, 0.7529], ["O", 0.4641, 0.694, 0.7387], ["O", 0.647, 0.3084, 0.002], ["O", 0.9843, 0.9847, 0.8951], ["O", 0.0458, 0.3099, 0.6294], ["O", 0.2226, 0.1873, 0.4784], ["O", 0.3843, 0.4704, 0.897], ["Sc", 0.1339, 0.7167, 0.1763], ["Sc", 0.1439, 0.9692, 0.2888], ["O", 0.0343, 0.9726, 0.4408], ["O", 0.4818, 0.1815, 0.6613], ["Ti", 0.1392, 0.0141, 0.8426], ["O", 0.9469, 0.2205, 0.4159], ["Sc", 0.4554, 0.3583, 0.0393], ["O", 0.8111, 0.0894, 0.1611], ["Sc", 0.0563, 0.7219, 0.8111], ["Sc", 0.0972, 0.3271, 0.8108], ["Sc", 0.7453, 0.3158, 0.8306], ["Sc", 0.1833, 0.4309, 0.2399], ["O", 0.7819, 0.5324, 0.0117], ["O", 0.3165, 0.3757, 0.363], ["O", 0.2693, 0.9446, 0.4493], ["O", 0.4836, 0.9412, 0.9587], ["Sc", 0.3393, 0.7867, 0.3865], ["O", 0.7042, 0.0028, 0.9279], ["O", 0.1582, 0.7336, 0.379], ["Sc", 0.6703, 0.205, 0.1453], ["Sc", 0.9297, 0.2177, 0.2344], ["O", 0.7255, 0.8728, 0.305]]}, "run_times": ["r²SCAN and HSE06 on the channel's crystal in our DFT code (8 atoms): 8 s on 16 vCPUs (Intel Xeon).", "melt and quench of the insulator on the channel with PET-MAD, 10 runs (282 atoms): 855 to 9,969 s each on 16 vCPUs (AMD EPYC, Intel Xeon).", "r²SCAN relaxation of the stack in our DFT code, 10 runs (378 atoms): 198 to 500 s each on 16 vCPUs (AMD EPYC, Intel Xeon).", "melt, quench and vibrations of the glass with PET-MAD, on its energy's gradient, 6 runs (107 atoms): 2,995 to 6,033 s each on 4 vCPUs (AMD EPYC).", "r²SCAN relaxation of the glass in our DFT code, 6 runs (107 atoms): 121 to 262 s each on 16 vCPUs (AMD EPYC, Intel Xeon).", "levels of the glass in our DFT code, once with HSE06 and twice with dielectric-dependent PBE0, 6 runs (107 atoms): 258 to 455 s each on 16 vCPUs (AMD EPYC, Intel Xeon)."]}